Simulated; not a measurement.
{"film": "amorphous InGaZnO₄ of low density (5.24 g/cm³)", "defect": "a doubly ionised oxygen vacancy", "series": "Oxygen vacancies in whole cells of amorphous In–Ga–Zn oxides, from film to film", "method": "Plane-wave PAW DFT in our DFT code, at the one k-point (¼, ¼, ¼) and at the film's own fixed lattice. r²SCAN found the structures, with the middle of a smooth cutoff at 330 eV in the searches and then at 540 eV. HSE06, DD-PBE0 and HISS are single points at those structures, at 510 eV. DD-PBE0 has 1/ε∞ = 0.307 of exact exchange, by the film's calculated ε∞, and HISS is a double range-separated hybrid. An even number of electrons was relaxed without spin, and then tested for a lower magnetic state in r²SCAN, but not in the hybrids. \"HSE06, relaxed\" has each structure converged again in HSE06. The search alone was at the k-point (½, ½, ½). A site is named by the metals about its O in the perfect film. A vacancy's site is the O's place that is left over when all O are matched to those by the least movement. The vacancy was relaxed at every O, and again with each near O halfway into it. Further starts came from a learned potential, which relaxed nine hard shakes at every O, and annealed the 16 lowest sites for 16 ps at up to 900 K. The neutral vacancy was relaxed at every O and about the lowest ionised forms, with metals drawn together, but had no anneal of its own, which may raise the level. A neutral form counts only if it keeps its electrons, though one that gives them to the conduction band may lie lower. A minimum or a hop wasn't kept if its atoms that move over 0.5 Å (16 or more, for a neutral form) form a chain across the cell, and so join their own images. A glass can relax for good when it's disturbed. So at low or limiting minima the defect was undone and the film relaxed, and any gain of over 0.05 eV was added back there, and at each minimum that is nearer to that film than to the first. That test can miss a gain, so a low site may still owe some of its depth to one. It can also find a gain that a form hadn't taken, which puts that form too high. A vacancy's O was put back in its own place and in other holes, 24 of them for the lowest sites. A minimum's chain across the cell was counted from the first film. But once the search had ended, up to two refused minima of charge +2 were tested further, if they lay over 0.05 eV under the lowest and had no chain as counted from a film that had relaxed for good. Each was kept if it stayed that low after more tests for a gain, and also after allowing for its change against plain vacancies in a cell four times as large. A gain that those tests found was also added back at any kept minimum that is nearer to its film than to every earlier one. The table's energies are r²SCAN single points at 540 eV on the search's structures. An O's lowest minimum may also be one that the search for hops came upon, and the low sites were searched hardest. The cell's lowest were relaxed again at 540 eV. A linear fit of ours, of the hybrids' energies to interatomic distances, then picked any further minima of charge +2 that a hybrid might put under the lowest, and up to three of those were converged too. One was passed over if it lay in another relaxed film, or if its own or a neighbour's undoing showed a gain in r²SCAN, or by that fit one of over half its depth in a hybrid. No value is the fit's. A formation energy has the Fermi level at the same method's conduction edge, with the atoms at rest, counts O from ½O₂ and H from ½H₂, and has Kumagai and Oba's correction for a charge's images, as the mean over the cell's converged structures at that charge. The level is the Fermi level at which the lowest forms that were found at the two charges tie, wherever they lie in the cell. It's counted from that edge, so one in the gap is negative. Lengths, charges and harmonic wavenumbers are r²SCAN's. In, Ga and Zn count as bonded to O within 2.65, 2.35 and 2.5 Å, and to H within 2.45, 2.2 and 2.25. A bond to O is broken or made if it passes that by 0.15 Å on both sides.", "film's_making": "The film is modelled by 8 cubic, periodic and stoichiometric cells of 168 atoms, with no surface and no hydrogen of their own. A learned potential cooled each from a melt, at 10 K/ps from 1,900 to 700 K, in a swollen box that it then released, which left it less dense, with wider voids. r²SCAN relaxed the cells to zero pressure, though a cube keeps a shear stress of about 1 GPa, and aged them: it put a vacancy (neutral, and +2) or a proton at each O, or a hydride beside each metal atom, relaxed, undid that and relaxed again, and kept any form that was over 0.04 eV lower with no O–O or metal–metal bond. A wider search can still find lower ones. A sputtered or ALD film isn't made so, and its structure may differ.", "known_errors": "In six cells of different compositions, r²SCAN's search for the ionised vacancy went on with more starts at every O, about 65% more hops and a longer anneal at 1,000 K, which lowered the lowest site in two, by 0.05 and 0.15 eV (2 and 10% of the long-range barrier). None of those cells was of lowered density. A minimum that is nearer to several relaxed films than to the first takes the greatest of their gains, which may be too much. At the search's own sites every method takes r²SCAN's gain, which the lowest has in about a third of the cells. Some of a site's depth in a hybrid may be a gain of the film's that r²SCAN lacks. The remaining tests were of defects at single sites in such films. Forms in five compositions were relaxed again in cells eight times as large, in r²SCAN at the lower cutoff and with no new search. Some bare vacancies then gave their electrons to the band, and fell by 0.4 to 1.5 eV (30% of r²SCAN's gap or more), so the small cell can hold forms that a film wouldn't. They were all three neutral ones whose filled level lay within 0.3 eV of the conduction edge, three of 13 from there to 0.7, and seven of nine at +1 within 0.6, but none of 13 deeper forms. With electrons kept at the defect, 39 levels moved by 0.05 eV (root mean square; 4% of that gap), and 81 formation energies by 0.06, but 20 others, in which more than five atoms move over 0.5 Å, by 0.18 (15%). At the same structures, 16 r²SCAN levels differed in VASP by 0.04 eV, and 40 formation energies by 0.07 (root mean squares; 3 and 5% of the gap). From each method's conduction edge, 29 levels lay on average 0.57 eV higher in r²SCAN than in the RPA with G₀W₀'s edge, and 0.40 higher in HSE06 (19 and 14% of G₀W₀'s gap). DD-PBE0's and HISS's differed from the RPA's by 2 and 5% of it (root mean squares), though their gaps are 17% wider.", "lab_check": "We found no measured thermodynamic level or formation energy of this defect in an amorphous film, so those and their trends with composition are unchecked. In crystalline ZnO, each method makes the vacancy deep, with no stable +1 charge, as is observed. Its filled level's depth there was 32% (1.0 eV) less than its absorption peak's energy in HSE06, which misses our bar of 0.8 eV, and 9 to 11% less in DD-PBE0 and HISS. With no bar set, 53 neutral vacancies' filled levels in amorphous InGaZnO₄ were compared with the mean optical depths of states in two sorts of transistor, which were put down to vacancies only by comparison with DFT. On average HSE06's were 17 and 31% too shallow, DD-PBE0's 36 and 13% too deep, and HISS's within 15%. HSE06's gap of amorphous InGaZnO₄ is 21% under measured ones, and DD-PBE0's and HISS's are 8 to 9% over.", "cell": {"name": "cell 1", "atoms": "In24 Ga24 Zn24 O96", "side_Å": 13.43, "film's_density_g/cm³": 5.24, "defects_per_cm³": "4e+20"}, "table_in_r²SCAN": {"columns": "the O that was taken out and its metals; after a plain relaxation, the O whose place is vacant, the furthest move of an atom in Å and the energy; and the energy of the lowest minimum that was found with the first O's place vacant. Energies are in eV, over the table's lowest.", "rows": ["72 In3Zn 72 1.5 1.39 1.39", "73 In3Ga 75 1.4 1.72 none", "74 InGa2 107 2.8 0.68 none", "75 Ga3 75 0.9 1.17 0.41", "76 Ga2Zn 76 0.9 2.18 2.13", "77 In2GaZn 77 1.3 1.98 1.36", "78 InGa2Zn 78 0.8 0.90 0.52", "79 InGa2 79 0.8 1.72 1.72", "80 InGaZn 80 1.4 2.52 2.52", "81 InGa2Zn 81 1.2 0.21 0.12", "82 Ga2Zn 82 0.9 1.79 1.71", "83 GaZn2 83 1.0 2.46 1.26", "84 In2Zn 84 0.6 1.55 1.05", "85 InZn2 85 0.7 0.89 0.85", "86 Ga2Zn 86 1.2 0.55 0.45", "87 InGaZn 87 1.2 1.79 1.79", "88 InGaZn 88 1.0 2.21 2.21", "89 In2Zn2 89 0.9 1.27 0.16", "90 In2Ga 90 0.7 2.62 2.32", "91 In2Zn 91 1.4 2.13 2.13", "92 GaZn3 92 0.6 2.06 1.60", "93 InGaZn2 93 1.3 0.67 0.27", "94 Ga2Zn 94 0.7 2.25 1.94", "95 In2Ga 95 1.1 2.42 2.31", "96 InGaZn 96 1.4 2.64 2.38", "97 In2Zn 97 0.9 1.03 0.06", "98 Ga2Zn 98 0.8 1.27 1.18", "99 In3 99 0.6 0.81 0.74", "100 In2Zn2 157 1.6 0.92 1.16", "101 In2Ga 101 1.2 2.67 2.46", "102 InZn3 102 1.5 1.37 0.66", "103 InGa2 86 1.6 2.04 2.59", "104 In2Ga 104 0.9 0.99 0.46", "105 InGa2 105 1.1 1.75 1.46", "106 InGaZn2 153 2.2 0.38 none", "107 In2Ga 107 0.9 0.73 0.15", "108 InGaZn 108 1.5 2.70 2.70", "109 InGaZn 109 1.2 1.78 1.78", "110 InGaZn 110 1.0 1.92 1.76", "111 In2Zn 111 1.0 1.86 1.86", "112 InGaZn2 112 1.2 2.12 2.02", "113 GaZn2 113 1.6 1.46 1.38", "114 InGaZn2 114 1.2 0.66 0.61", "115 InGaZn 81 1.6 0.50 0.16", "116 InGaZn 116 1.3 0.83 0.83", "117 InGaZn2 117 1.0 1.22 1.22", "118 In2GaZn 118 1.1 1.96 1.91", "119 InGaZn 119 0.9 2.19 1.44", "120 InGaZn 120 1.2 2.64 2.64", "121 In2Zn 121 1.8 1.54 1.45", "122 InGaZn2 122 1.1 2.27 2.27", "123 Ga2Zn 123 1.3 1.80 1.80", "125 GaZn2 125 0.8 2.16 1.61", "126 In2Ga 126 0.6 1.67 1.40", "127 In2Ga 107 1.9 0.73 1.53", "128 GaZn2 153 2.7 0.38 1.08", "129 In2Ga2 153 1.7 0.38 0.74", "130 In2GaZn 130 0.6 2.41 2.41", "131 In2Ga2 131 0.9 2.19 2.17", "132 InGaZn 132 1.2 2.18 1.24", "133 InGaZn 133 1.0 2.01 1.80", "134 In3Zn 134 0.7 2.12 2.12", "135 In3Zn 135 0.8 2.00 1.73", "136 InGa2Zn 114 2.6 0.78 1.62", "137 InGa2 137 1.4 2.46 2.46", "138 InGa2Zn 78 2.3 0.90 none", "139 InGaZn 107 3.1 0.73 1.65", "140 In2Ga 140 1.0 0.58 0.00", "141 InGaZn 141 1.2 1.09 1.09", "142 InZn2 142 0.8 1.75 1.75", "143 InGaZn 143 1.3 1.79 1.71", "144 InZn3 144 0.7 2.04 1.86", "145 InZn3 145 1.0 2.59 2.59", "146 InGaZn 146 1.4 2.88 1.15", "147 InGaZn 147 1.0 1.48 1.32", "148 In2Zn2 148 0.5 1.51 1.16", "149 Ga3 149 0.8 1.73 1.63", "150 InGa2 150 0.6 2.72 2.72", "151 InGaZn2 151 0.6 1.93 1.93", "152 InGaZn 152 0.9 2.21 2.14", "153 InGa2 153 1.0 0.38 0.21", "154 In2Ga 154 1.2 1.38 1.25", "155 In2Zn 155 1.1 1.38 1.38", "156 In2Ga 156 0.7 1.73 1.43", "157 InGaZn 157 0.8 0.83 0.71", "158 In2GaZn 158 1.1 1.35 0.87", "159 In3 159 1.1 2.23 0.38", "160 Ga2Zn 160 0.8 3.19 3.13", "161 InGaZn 161 0.6 2.66 2.40", "162 InGaZn2 162 0.8 2.19 1.65", "163 InGa2 163 1.0 1.91 1.46", "164 In2Ga 164 1.1 2.20 2.08", "165 InZn2 165 1.1 0.85 0.63", "166 In2Zn 166 1.4 1.06 1.06", "167 InGaZn 167 1.0 2.05 2.05"], "after_a_plain_relaxation": {"mean_eV": 1.64, "standard_deviation_eV": 0.7, "mean_by_metals_eV": {"InGa2Zn": "0.70 at 4 sites", "InZn2": "1.17 at 3 sites", "In2Zn2": "1.23 at 3 sites", "InGaZn2": "1.43 at 8 sites", "In2Zn": "1.51 at 7 sites", "In2Ga": "1.61 at 11 sites", "GaZn2": "1.61 at 4 sites", "InGa2": "1.71 at 8 sites", "In3Zn": "1.84 at 3 sites", "Ga2Zn": "1.86 at 7 sites", "InGaZn": "1.89 at 22 sites", "In2GaZn": "1.92 at 4 sites", "InZn3": "2.00 at 3 sites"}}}, "O_whose_plain_relaxation_failed_or_spanned_the_cell": {"In2Ga": 1}, "cell's_gap_eV": {"r²SCAN": 1.5, "HSE06": 2.66, "DD-PBE0": 3.92, "HISS": 3.55, "HSE06, relaxed": 2.73}, "lowest_at_charge_+2": [{"site": "O 140 (In2Ga)", "its_metals_in_the_perfect_film_(and_how_many_O_each_has)": "Ga at 1.89 Å (4 O), In at 2.14 Å (5 O), In at 2.14 Å (5 O)", "film's_change": {"furthest_move": "Zn by 1.26 Å", "move_over_0.5_Å": "4 Zn, 10 O, 2 In and 2 Ga", "bonds_broken": "2 In–O, 1 Ga–O and 3 Zn–O", "bonds_made": "4 In–O, 2 Ga–O and 4 Zn–O"}, "atoms_within_3.5_Å_xyz": "In -1.90 0.75 -0.41; O -0.40 2.15 0.13; O -1.83 -1.34 -0.30; In -0.54 -2.23 0.99; O 1.34 -1.63 1.48; Ga 1.34 2.31 0.75; Zn 0.84 -0.27 2.83; O -1.79 0.12 -2.50; O 1.61 1.37 2.27; O 2.72 -0.87 -1.24; O 2.38 1.87 -0.73; Ga -1.72 -1.70 -2.18; Ga 2.81 -1.69 0.39; O -0.97 -0.90 3.06; Zn 1.59 1.67 -2.52", "formation_energy_eV": {"r²SCAN": 2.41, "HSE06": 2.77, "DD-PBE0": 3.92, "HISS": 3.9, "HSE06, relaxed": 2.82}}, {"site": "O 140 (In2Ga)", "its_metals_in_the_perfect_film_(and_how_many_O_each_has)": "Ga at 1.89 Å (4 O), In at 2.14 Å (5 O), In at 2.14 Å (5 O)", "film's_change": {"furthest_move": "Zn by 1.30 Å", "move_over_0.5_Å": "4 Zn, 9 O, 2 Ga and 1 In", "bonds_broken": "1 In–O, 1 Ga–O and 3 Zn–O", "bonds_made": "3 In–O, 3 Ga–O and 3 Zn–O"}, "atoms_within_3.5_Å_xyz": "O -1.52 -1.02 -0.53; In -1.48 1.05 -1.22; O -0.37 2.23 0.12; In -0.61 -2.11 0.93; O 1.31 -1.65 1.49; Ga 1.35 2.34 0.76; Zn 0.78 -0.25 2.79; O 2.64 -0.80 -1.21; O 1.59 1.38 2.27; O 2.35 1.94 -0.76; Ga 2.79 -1.64 0.41; O -1.02 -0.90 3.04; Ga -1.74 -1.81 -2.24", "formation_energy_eV": {"r²SCAN": 2.44, "HSE06": 2.82, "DD-PBE0": 3.94, "HISS": 3.96, "HSE06, relaxed": 2.85}}, {"site": "O 97 (In2Zn)", "its_metals_in_the_perfect_film_(and_how_many_O_each_has)": "Zn at 1.86 Å (3 O), In at 2.04 Å (5 O), In at 2.06 Å (5 O)", "film's_change": {"furthest_move": "O by 1.49 Å", "move_over_0.5_Å": "13 O, 4 In, 4 Ga and 4 Zn", "bonds_broken": "7 In–O, 2 Ga–O and 1 Zn–O", "bonds_made": "9 In–O, 3 Ga–O and 3 Zn–O"}, "atoms_within_3.5_Å_xyz": "Zn -1.22 1.29 -0.03; O 1.03 -1.13 -1.13; In 1.94 0.49 0.00; O 0.41 2.01 0.70; O -2.25 -0.26 -0.27; In -0.14 -0.69 -2.72; O 2.15 0.39 2.10; O 1.77 1.92 -1.58; Zn 0.94 1.91 2.70; O -1.33 2.70 -1.66", "formation_energy_eV": {"r²SCAN": 2.47}, "notes": ["Here or in a minimum beside it the film itself has relaxed for good, for which 0.33 eV, from the search, was added to every method's energy."]}, {"site": "O 97 (In2Zn)", "its_metals_in_the_perfect_film_(and_how_many_O_each_has)": "Zn at 1.86 Å (3 O), In at 2.04 Å (5 O), In at 2.06 Å (5 O)", "film's_change": {"furthest_move": "In by 1.58 Å", "move_over_0.5_Å": "3 In, 5 O and 1 Ga", "bonds_broken": "4 In–O and 1 Ga–O", "bonds_made": "4 In–O, 1 Ga–O and 1 Zn–O"}, "atoms_within_3.5_Å_xyz": "O 0.91 -1.05 -1.17; Zn -1.31 1.39 0.17; In 1.91 0.49 -0.02; O 0.37 2.03 0.76; In -0.82 -0.50 -2.09; O -2.24 -0.15 -0.52; O 2.11 0.41 2.08; O 1.89 2.09 -1.41; Zn 0.92 1.94 2.68; O -1.24 2.81 -1.62", "formation_energy_eV": {"r²SCAN": 2.55, "HSE06": 2.91, "DD-PBE0": 4.03, "HISS": 3.92, "HSE06, relaxed": 2.95}}, {"site": "O 81 (InGa2Zn)", "its_metals_in_the_perfect_film_(and_how_many_O_each_has)": "Ga at 1.93 Å (5 O), Ga at 1.97 Å (4 O), Zn at 2.05 Å (5 O), In at 2.19 Å (5 O)", "film's_change": {"furthest_move": "O by 1.17 Å", "move_over_0.5_Å": "6 O, 3 Zn and 1 In", "bonds_broken": "3 In–O and 2 Zn–O", "bonds_made": "1 In–O, 1 Ga–O and 3 Zn–O"}, "atoms_within_3.5_Å_xyz": "O -0.42 -1.60 -0.13; Ga 0.50 -0.83 -1.86; Ga -2.02 -0.66 0.08; O 0.53 1.08 -1.99; In -0.59 2.21 -0.69; Zn 2.12 -0.79 1.03; O 2.17 -0.98 -0.93; O -2.40 1.08 -0.48; O -1.92 -0.29 1.88; O 0.46 2.45 1.05; O -1.36 -0.84 -2.50; Ga -0.10 -2.89 1.32; Ga 0.78 1.81 2.75; O 2.00 0.43 2.72; O 1.43 -2.28 2.08", "formation_energy_eV": {"r²SCAN": 2.55, "HSE06": 2.77, "DD-PBE0": 3.91, "HISS": 3.79, "HSE06, relaxed": 2.8}}], "lowest_at_charge_0,_from_214_starts": [{"site": "O 166 (In2Zn)", "trapped_electrons": {"of_the_highest_filled_level": "In with 3 O has 20% (and gains 0.71 e), In with 4 O has 15% (and gains 0.47 e)", "closest_of_those_metals": "In–In at 2.87 Å, against 3.83 in the perfect film"}, "film's_change": {"furthest_move": "In by 0.74 Å", "move_over_0.5_Å": "1 In and 1 Zn"}, "atoms_within_3.5_Å_xyz": "In 0.59 1.27 -0.22; In -0.69 -1.04 -1.34; O -0.62 -2.37 0.44; O 0.26 1.68 1.84; Zn 0.34 -1.70 1.90; O 2.67 1.34 -0.65; O 2.21 -1.81 1.63; Ga -0.64 0.81 3.23; O -0.16 -0.24 -3.42; O 0.30 3.22 -1.22; O 0.48 -2.55 -2.32", "formation_energy_eV": {"r²SCAN": 2.6, "HSE06": 2.38, "DD-PBE0": 2.47, "HISS": 2.69, "HSE06, relaxed": 2.39}}, {"site": "O 159 (In3)", "trapped_electrons": {"of_the_highest_filled_level": "In with 3 O has 16% (and gains 0.78 e), In with 4 O has 8% (and gains 0.40 e)", "closest_of_those_metals": "In–In at 2.92 Å, against 4.02 in the perfect film"}, "film's_change": {"furthest_move": "Zn by 0.96 Å", "move_over_0.5_Å": "1 Zn, 3 In and 3 O", "bonds_broken": "2 In–O and 1 Zn–O", "bonds_made": "1 In–O and 1 Zn–O"}, "atoms_within_3.5_Å_xyz": "In 1.11 -0.50 0.82; In -0.34 0.96 -1.25; O -1.11 -0.97 -1.98; O -2.45 -0.76 0.57; In -1.07 -2.44 -0.50; O 0.19 -2.60 1.07; O 1.19 0.20 2.79; O -2.14 2.17 -0.71; O 0.39 2.98 -0.98; In -2.81 1.31 1.13; O 0.95 1.19 -2.98; O 2.84 -1.69 0.81", "formation_energy_eV": {"r²SCAN": 2.67, "HSE06": 2.56, "DD-PBE0": 2.73, "HISS": 3.09, "HSE06, relaxed": 2.56}}], "level_(+2/0)_from_the_conduction_edge_eV": {"r²SCAN": 0.09, "HSE06": -0.2, "DD-PBE0": -0.72, "HISS": -0.55, "HSE06, relaxed": -0.21}, "methods_agree_on_its_sign": false, "notes": ["In the search, the defect was undone at 69 minima of charge +2, and gains of up to 0.36 eV were added back at 23 of all 555.", "Of the minima that the fit picked, 1 was passed over for a likely gain of the film's, which wasn't added back."], "run_times": ["rough r²SCAN relaxations of a search, in our DFT code, 25 runs (167 atoms): 24 to 47 s each on one H100.", "rough r²SCAN relaxations of a search, in our DFT code, 90 runs (167 atoms): 15 to 78 s each on one H200.", "relaxations with a learned potential, and not DFT, 2 runs (167 atoms): 38 to 83 s each on one shared H100.", "anneals by molecular dynamics, and relaxations with a learned potential, and not DFT, 2 runs (167 atoms): 248 to 278 s each on one shared H100.", "r²SCAN single points at the search's sites, with the search for lower states, in our DFT code, 7 runs (167 atoms): 57 to 108 s each on one H200.", "r²SCAN relaxation and single point, in our DFT code, 7 runs (167 to 168 atoms): 14 to 20 s each on one H200.", "single points in HSE06, DD-PBE0, HISS, with the search for lower states, in our DFT code, 21 runs (167 to 168 atoms): 40 to 92 s each on one H200.", "HSE06 relaxation and single point, in our DFT code, 8 runs (167 atoms): 21 to 31 s each on one H200.", "HSE06 relaxation and single point, in our DFT code, 2 runs (167 to 168 atoms): 22 to 27 s each on one H100.", "rough r²SCAN relaxations of a search, in our DFT code (168 atoms): 51 s on 8 vCPUs (AMD EPYC).", "single points in r²SCAN, HSE06, DD-PBE0, HISS, with the search for lower states, in our DFT code (168 atoms): 133 s on one H200.", "single points in HSE06, with the search for lower states, in our DFT code (168 atoms): 43 s on one H200.", "the whole cell's rough r²SCAN force constants, by finite differences, in our DFT code, 18 runs (167 atoms): 116 to 264 s each on one H200.", "r²SCAN relaxation and single point, in our DFT code, 3 runs (167 atoms): 13 to 16 s each on one H100.", "r²SCAN saddle search and single point, in our DFT code, 12 runs (167 atoms): 13 to 23 s each on one H200.", "HSE06 saddle search and single point, in our DFT code, 10 runs (167 atoms): 30 to 74 s each on one H200.", "single points in HSE06, DD-PBE0, HISS, with the search for lower states, in our DFT code, 2 runs (167 atoms): 52 to 72 s each on one H100.", "the whole cell's rough r²SCAN force constants, by finite differences, in our DFT code, 2 runs (167 atoms): 136 to 153 s each on one H100.", "HSE06 saddle search and single point, in our DFT code, 2 runs (167 atoms): 33 to 45 s each on one H100.", "the molecule O₂ in each method, in our DFT code (2 atoms): 46 s on one H200.", "r²SCAN saddle search and single point, in our DFT code (167 atoms): 907 s on 8 vCPUs (Intel Xeon)."]}